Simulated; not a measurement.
{"formula": "Li3Mn2PuS6", "space_group": "C2/m", "property": "band gap", "method": {"name": "HSE06, without phonons or spin–orbit coupling", "program": "dft"}, "notes": ["HSE06 exaggerates a metal's splitting of the spins, and can make a half-metal of one that really has no such gap, or no moments.", "The calculation keeps the crystal's symmetry, so it could miss a gap that needs orbitals or charges to order, or atoms to pair.", "The remaining notes are on the crystal's structure and ground state.", "A partly filled 5f shell has several states in r²SCAN, and a calculation can end in one that is up to 0.1 eV per atom above the lowest, with another gap and another ranking of the magnetic orders.", "r²SCAN puts the filled 5f levels of plutonium too high and the empty ones too low, which can close a gap, and then makes its magnetic order unreliable.", "Without a U, r²SCAN can turn an insulating sulfide or selenide with moments into a metal, as r²SCAN did GaV₄S₈ in our tests, though most such metals had no gap in HSE06 either.", "r²SCAN can give a metal moments that are too large, or that the real one lacks, and can choose the wrong order."], "caution": "Some of these results are doubtful; see the notes after them.", "structure": {"cell": {"a": 6.327, "b": 11.203, "c": 6.432, "beta": 108.65}, "sites": [["Li", "2a", 0, 0, 0], ["Li", "4g", 0, 0.3321, 0], ["Mn", "4h", 0, 0.1651, 0.5], ["Pu", "2d", 0, 0.5, 0.5], ["S", "4i", 0.2337, 0, 0.7461], ["S", "8j", 0.2395, 0.1751, 0.2636]], "relaxed_in": "r²SCAN", "starting_structure": "a calculated one from the Alexandria database"}, "values": {"band_gap_eV": 0.0, "gap_of_one_spin_eV": 3.4}, "ground_state": {"method": "r²SCAN", "program": "dft", "energy_above_hull_meV_per_atom": 19, "band_gap_eV": 0.0, "band_gap_with_spin_orbit_eV": 0.0, "magnetic_order": "ferromagnetic"}, "notes_on_the_results": {"notes": ["It is a half-metal in HSE06: the minority spin has a gap of 3.40 eV, with the Fermi level about 1.2 eV above the gap's lower edge.", "In r²SCAN it is a half-metal too.", "The remaining notes are on the crystal's structure and ground state.", "The ground state's moments on plutonium are the spins alone, without the orbital moments that spin–orbit coupling brings. The real moments on plutonium, and their order, may be quite different, or they may vanish.", "Spin–orbit coupling takes the ground state's density of states at the Fermi level from 0.31 to 0.44 per eV per atom."], "on_the_method": {"known_error": "In our tests HSE06 and r²SCAN disagreed on which magnets are half-metals, as on Co₂MnSi and Co₂FeSi, and we have no test of one spin's gap against measurement."}}, "run_times": {"this_property": ["HSE06 single point with band energies, 4 runs (12 atoms, 80 k-points, bands at 13 k-points, spin-polarised): 7.2 to 14 min each on 16 vCPUs (Intel Xeon), summing to 46 min.", "PBEsol+U single point, 3 runs (12 atoms, 18 k-points, spin-polarised): 12 to 87 s each on 4 vCPUs (Intel Xeon), summing to 2.1 min.", "PBEsol+U search for the lowest filling of the orbitals (12 atoms, 18 k-points, spin-polarised, light settings): 2.6 min on 4 vCPUs (Intel Xeon).", "Together these used 13 vCPU-hours."]}}